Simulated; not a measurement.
{"formula": "Sc3MgPd2", "space_group": "P4/mmm", "property": "relaxed structure and formation energy", "method": {"name": "r²SCAN", "program": "dft", "known_error": "On alloys and other crystals with few anions or none in our tests, it missed measured formation enthalpies by 0.05 eV per atom and volumes by 1.5% on average. Its competing phases and elements may have used any of our builds. Put on one zero, their energies agreed within 0.13 meV per atom in nine of ten, but about one magnetic run in fifty ended in another state."}, "notes": ["The hull is built from a list of measured and predicted phases of these elements, in the same method. Most of those were relaxed by a learned potential and then loosely by DFT, which in a few left the potential's cell as it was.", "In our tests the cohesive energies of 22 transition metals missed by 0.4 eV per atom on average, and a compound carries its elements' errors in proportion.", "The states at the Fermi level are averaged over about 0.1 eV.", "A label such as Sc1 counts that element's sites, in the structure's order.", "The formation energy is relative to hcp Sc (ferromagnetic in r²SCAN, unlike the real metal; the moments lower that metal by about 40 meV per Sc atom), hcp Mg and fcc Pd (ferromagnetic in r²SCAN, unlike the real metal; the moments lower that metal by about 10 meV per Pd atom).", "Our list of phases has no other structure of this formula, so none was compared."], "structure": {"cell": {"a": 3.376, "c": 10.292}, "sites": [["Sc", "1a", 0, 0, 0], ["Sc", "2g", 0, 0, 0.3055], ["Mg", "1d", 0.5, 0.5, 0.5], ["Pd", "2h", 0.5, 0.5, 0.1574]], "relaxed_in": "r²SCAN", "before_relaxation": {"source": "a calculated one from the Alexandria database", "space_group": "P4/mmm", "cell": {"a": 3.265, "c": 11.254}, "sites": [["Sc", "1a", 0, 0, 0], ["Sc", "2g", 0, 0, 0.2999], ["Mg", "1d", 0.5, 0.5, 0.5], ["Pd", "2h", 0.5, 0.5, 0.1537]]}}, "values": {"formation_energy_eV_per_atom": -0.615, "energy_above_hull_meV_per_atom": 26, "cohesive_energy_eV_per_atom": 4.28, "band_gap_eV": 0.0, "states_at_fermi_level_per_eV_per_atom": 0.63, "unenhanced_sommerfeld_coefficient_mJ_per_K2_per_mol_of_atoms": 1.49, "density_g_per_cm3": 5.27, "volume_Å3_per_atom": 19.55, "magnetic_order": "none", "dimensions_of_bonding": 3, "is_polar": false, "nearest_neighbours_Å": {"Sc–Pd": 2.83, "Sc–Mg": 3.12}, "neighbours": {"Sc1": "8 Pd at 2.89 Å and 6 Sc (2 at 3.14 and 4 at 3.38 Å)", "Sc2": "4 Pd at 2.83 Å, 4 Mg at 3.12 Å and 5 Sc (1 at 3.14 and 4 at 3.38 Å)", "Mg": "8 Sc at 3.12 Å, 4 Mg at 3.38 Å and 2 Pd at 3.53 Å", "Pd": "8 Sc (4 at 2.83 and 4 at 2.89 Å), 5 Pd (1 at 3.24 and 4 at 3.38 Å) and 1 Mg at 3.53 Å"}, "lowest_mixture_of_other_formulas": [{"formula": "Sc2MgPd2", "space_group": "P4/mbm", "share_of_atoms": 0.463, "formation_energy_eV_per_atom": -0.738, "structure_is_from": "OQMD"}, {"formula": "Sc2Pd", "space_group": "Fd-3m", "share_of_atoms": 0.333, "formation_energy_eV_per_atom": -0.662, "structure_is_from": "the Materials Project"}, {"formula": "Sc5Mg4Pd2", "space_group": "Pbam", "share_of_atoms": 0.204, "formation_energy_eV_per_atom": -0.387, "structure_is_by_analogy": true}], "energy_above_that_mixture_meV_per_atom": 26}, "notes_on_the_results": {"notes": ["DFT reaches this structure both by itself and after a learned potential has taken the relaxation's first steps. No distortion of lower symmetry was looked for, except any that an order of spins or orbitals brings, so the crystal may be unstable against one.", "No lower state came from starting with parallel or opposed spins."]}, "run_times": {"relaxation_and_ground_state": ["The learned potential PET-MAD, first guess at the structure, which DFT may not use (6 atoms): 12 s on 4 vCPUs (Intel Xeon).", "r²SCAN single point, 13 runs: from 6 s (6 atoms, 288 k-points, light settings) to 22 s (12 atoms, 144 k-points, spin-polarised, light settings) on 4 vCPUs (AMD EPYC), summing to 2.8 min.", "r²SCAN relaxation, 4 runs (6 atoms): from 10 s (324 k-points, 2 steps) to 23 s (324 k-points, 8 steps) on 4 vCPUs (AMD EPYC), summing to 70 s.", "r²SCAN relaxation (6 atoms, 726 k-points, 7 steps): 10 s on 16 vCPUs (AMD EPYC).", "r²SCAN single point with band energies (6 atoms, 384 k-points, bands at 196 k-points): 14 s on 4 vCPUs (AMD EPYC).", "Together these used 20 vCPU-minutes."]}}